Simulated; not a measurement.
{"formula": "Mg3CrN3", "space_group": "Cmcm", "property": "band gap", "method": {"name": "HSE06, without phonons or spin–orbit coupling", "program": "dft", "known_error": "In our tests on 44 magnetic insulators of 3d metals, HSE06 missed the measured gap, mostly an edge of absorption, by 0.7 eV on average, and was usually too wide."}, "notes": ["Whether the gap is direct is judged in the zone of the magnetic cell, which is twice as large as the crystal's primitive cell and folds its bands.", "HSE06 can open a false gap in a magnetic chalcogenide, pnictide or intermetallic compound of V, Cr, Fe, Co or Ni that is really a metal, or make a real gap far too wide: in one of our tests three times the measured one.", "The remaining notes are on the crystal's structure and ground state.", "r²SCAN can choose the wrong magnetic order, or give one to a crystal that really has none."], "caution": "The crystal's structure or ground state is in some doubt; see the notes after the results.", "values": {"band_gap_eV": 1.59, "gap_type": "indirect, but nearly direct", "least_direct_gap_eV": 1.6, "sizes_of_the_largest_moments_within_atomic_spheres_μB": {"Cr": 0.81}}, "structure": {"cell": {"a": 7.782, "b": 9.558, "c": 4.365}, "sites": [["Mg", "4c", 0, 0.1046, 0.25], ["Mg", "8g", 0.2251, 0.387, 0.25], ["Cr", "4c", 0, 0.6875, 0.25], ["N", "4c", 0, 0.8793, 0.25], ["N", "8g", 0.2066, 0.6167, 0.25]], "relaxed_in": "r²SCAN", "starting_structure": "a guess, made by putting other elements into another crystal's structure, and relaxing or resizing it with learned potentials"}, "ground_state": {"method": "r²SCAN", "program": "dft", "energy_above_hull_meV_per_atom": 88, "band_gap_eV": 0.67, "magnetic_order": "antiferromagnetic"}, "notes_on_the_results": {"notes": ["The remaining notes are on the crystal's structure and ground state.", "Learned potentials relaxed some other structures of this formula and put them higher, and DFT didn't calculate them, so one may still be lower."]}, "run_times": {"this_property": ["HSE06 single point with band energies (28 atoms, 45 k-points, bands at 9 k-points, spin-polarised): 95 s on 16 vCPUs (AMD EPYC)."]}}